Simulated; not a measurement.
{"series": "Competing phases: rutile TiO₂ with n times 1 Y for Ti and 1 interstitial Li, in the lowest arrangement found, stress-free", "what_changes": "the share", "about": "These values are gathered from the members' own records, and the series may have further members that aren't given here. A pair of members is compared in the methods that have both. The methods disagree on it if two put it in opposite orders, each by more than any stated margin, and it's otherwise too close to tell if one is within that margin. Signs are counted likewise. A percentage is null where the mean size is within the margin. Agreement between methods doesn't show that they're right.", "quantities": [{"quantity": "the anatase phase's energy over the rutile one's, in meV per formula unit", "methods_and_checks": [{"for": ["n = 0"], "about": "DFT in VASP at 0 K, in small ordered cells, from structures that the learned potential PET-MAD proposed. Each functional has its own relaxations, but for HSE06, which is on the r²SCAN+rVV10 structures. Of the checks against measurements that bear on such cells, r²SCAN+rVV10 passed none and missed 1, as the members' records say. Every method here puts undoped anatase, brookite and α-PbO₂-type TiO₂ below rutile, though all three are measured to lie above it."}, {"for": ["n = 1 in 16 formula units, Ti₁₅YLiO₃₂", "n = 1 in 8 formula units, Ti₇YLiO₁₆", "n = 2 in 8 formula units, Ti₆Y₂Li₂O₁₆"], "about": "DFT in VASP at 0 K, in small ordered cells, from structures that the learned potential PET-MAD proposed. Each functional has its own relaxations, but for HSE06, which is on the r²SCAN+rVV10 structures. Of the checks against measurements that bear on such cells, r²SCAN+rVV10 passed none and missed 1, as the members' records say. A doped cell is one arrangement in one shape of cell, either of which can decide the sign of a change. Every method here puts undoped anatase, brookite and α-PbO₂-type TiO₂ below rutile, though all three are measured to lie above it."}], "members": [{"member": "n = 0", "r²SCAN+rVV10": -4.3, "PBEsol": -62.8, "LDA": -34.6, "HSE06": -91.3}, {"member": "n = 1 in 16 formula units, Ti₁₅YLiO₃₂", "r²SCAN+rVV10": -15.0, "PBEsol": -70.3, "LDA": -42.9, "HSE06": -103.6}, {"member": "n = 1 in 8 formula units, Ti₇YLiO₁₆", "note": "As the cell repeats, its added Y and Li atoms form endless rows of sites under 4.7 Å apart.", "r²SCAN+rVV10": -30.0, "PBEsol": -73.0, "LDA": -60.8, "HSE06": -100.4}, {"member": "n = 2 in 8 formula units, Ti₆Y₂Li₂O₁₆", "note": "As the cell repeats, its added Y and Li atoms form an endless network of sites under 4.7 Å apart. The anatase cell is partly rebuilt, since its framework has 2 bonds that the ideal phase lacks.", "r²SCAN+rVV10": -49.1, "PBEsol": -69.5, "LDA": -74.4, "HSE06": -86.0}], "agreement": {"margin": 1.5, "all methods": {"on_each_member's_sign": {"agree": 4, "disagree": 0}, "on_each_pair's_order": {"agree": 2, "disagree": 4}}, "PBEsol against r²SCAN+rVV10": {"on_each_member's_sign": {"agree": 4, "disagree": 0}, "on_each_pair's_order": {"agree": 4, "disagree": 1, "too_close_to_tell": 1}, "mean_difference": -44.3, "mean_absolute_difference_as_percent_of_the_mean_size": 180.1, "mean_absolute_difference_in_changes_between_members_as_percent_of_their_mean_size": 84.7}, "LDA against r²SCAN+rVV10": {"on_each_member's_sign": {"agree": 4, "disagree": 0}, "on_each_pair's_order": {"agree": 6, "disagree": 0}, "mean_difference": -28.6, "mean_absolute_difference_as_percent_of_the_mean_size": 116.2, "mean_absolute_difference_in_changes_between_members_as_percent_of_their_mean_size": 12.7}, "HSE06 against r²SCAN+rVV10": {"on_each_member's_sign": {"agree": 4, "disagree": 0}, "on_each_pair's_order": {"agree": 2, "disagree": 4}, "mean_difference": -70.7, "mean_absolute_difference_as_percent_of_the_mean_size": 287.5, "mean_absolute_difference_in_changes_between_members_as_percent_of_their_mean_size": 114.9}}}]}